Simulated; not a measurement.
{"material": "amorphous SiO₂/largely crystalline HfO₂ with an oxide layer of 50% Ga and 50% Lu", "family": "dipole layers between amorphous silica and largely crystalline hafnia", "design": {"dopant": "Ga", "codopant": "Lu", "share": 50}, "added_cations_1e14_per_cm2": {"Ga": 3.63, "Lu": 3.63}, "method": "Learned potentials made this structure. NEP89 quenched the two films, and PET-MAD relaxed them, and then, with every mass set to 25 u, melted the middle of the stack at 5000 K, held it at 3200 K for 4.5 ps, cooled it to 1400 K in 9 ps and then to 100 K, and relaxed it. r²SCAN at 500 eV (PAW, Γ point, dipole correction) then relaxed it for up to 12 steps, towards 0.12 eV/Å. Atoms tagged 0 stayed where the potentials put them, and those tagged 2 moved as one body. The undoped stacks' and crystalline oxides' values were calculated beforehand in the DFT code, with the same PAW files. A threshold shift is the vacuum step of a blank, which is the same stack with a layer of HfO₂, less this stack's.", "check_against_measurements": "This method missed its check: for six elements, differences between mean shifts were 0.32 V off, where 0.25 was allowed and predicting no change gives 0.44. That supports a large change's direction, and not its size. The other quantities are unchecked. No measured shift was compared for Ga. No measured shift was compared for Lu.", "limits": "There is no silicon channel, gate metal or fixed charge, and the layer was put at the interface by hand. The potentials have no explicit long-range electrostatics. PET-MAD's energies favour large dipoles more than r²SCAN's do, so it probably exaggerates differences between layers. The slab's free faces can set its gap. The melt's height is fixed by an assumed volume for each oxide, which the added thickness mostly repeats.", "note": "This is one small glass. Its step scatters from glass to glass by 0.6 to 1.2 V, depending on the layer, so only the mean of many is a prediction. A state's shares are as the DFT code divides it among the atoms, and another division would give other shares.", "zero_of_the_shifts": "The blank only adds HfO₂ to HfO₂, which should shift nothing, yet its vacuum step lies 0.26 ± 0.05 V from that of the stack with no layer, for an unknown cause. So the zero of these shifts is unsure by about that much, and those from the blank were mostly more negative than the measured ones.", "threshold_shift_of_all_cells_V": {"mean": 0.022, "standard_error": 0.071, "cells": 127, "mean_from_the_stack_with_no_layer": 0.288}, "r2SCAN": {"vacuum_step_hafnia_less_silica_eV": -1.347, "slab_gap_eV": 3.359, "highest_filled_state_shares": {"O": 0.95, "Si": 0.0, "Hf": 0.05, "Lu": 0.0, "Ga": 0.0}, "lowest_empty_state_shares": {"O": 0.51, "Si": 0.02, "Hf": 0.09, "Lu": 0.02, "Ga": 0.35}, "threshold_shift_V": -0.559, "largest_force_left_eV_per_angstrom": 0.084, "dopants": {"Ga": {"effective_coordination_number": 3.68, "oxygen_bond_angstrom": 1.838, "share_of_its_oxygens_on_Si": 0.23, "share_of_its_oxygens_on_Hf": 0.77}, "Lu": {"effective_coordination_number": 5.42, "oxygen_bond_angstrom": 2.198, "share_of_its_oxygens_on_Si": 0.56, "share_of_its_oxygens_on_Hf": 0.61}}, "Si_O_Si_bridges": 41, "oxygens_on_one_Si": 14, "O_O_bonds": 0}, "structure_from_the_learned_potentials": {"cell_angstrom": [10.5, 10.5, 29.0], "elements": "O O O O O Si O Si O O O O Si O Si O Si O Si O O O O Si O Si Si Si O Si O O O Si O Si Si O Si Si O O Si O O Si O Si O O O O O O O Si Si O O O O Si O O O O O O Si O O Si O Hf O O O O Hf Hf O O Hf O O Hf O O Hf O Hf O O O O O Hf O Hf O O O O O O O Hf O O O Hf Hf Hf O O Hf O Hf Hf O O O Hf Hf Hf O O O O O O Hf Hf Hf O O Hf O O O O O O Hf O O Lu O O Ga O O Lu Ga O Ga O O Lu O O O Ga Lu", "tags": "00010111010101100110000000010110111000000010110111001100010111111011110112222121121122112121222212112222122121122112121222111122211211121111121211111111111111111111", "positions_angstrom": [[1.98, 3.914, 8.085], [7.871, 2.614, 8.202], [5.545, 5.747, 6.706], [5.344, 8.669, 10.761], [4.013, 0.08, 6.126], [0.566, 1.61, 12.246], [5.332, 5.294, 10.837], [9.608, 5.209, 11.008], [9.98, 6.447, 5.325], [5.905, 7.428, 14.466], [4.756, 4.007, 8.474], [9.373, 9.5, 11.102], [0.583, 4.335, 8.814], [7.367, 9.684, 9.474], [4.162, 9.502, 11.582], [0.914, 9.46, 9.064], [7.845, 2.907, 6.587], [3.655, 3.692, 11.11], [1.958, 0.044, 9.705], [8.814, 4.104, 6.066], [8.344, 1.584, 5.752], [6.611, 7.559, 8.384], [1.002, 4.284, 5.671], [5.262, 9.753, 6.742], [1.362, 9.98, 6.55], [8.335, 0.04, 6.274], [10.143, 5.045, 6.165], [9.911, 0.746, 14.802], [5.351, 8.254, 6.119], [5.925, 5.826, 14.244], [9.556, 2.12, 12.296], [2.798, 0.661, 8.378], [9.186, 6.761, 10.707], [8.168, 10.45, 10.618], [6.229, 2.149, 13.373], [9.176, 7.733, 5.963], [5.084, 4.227, 6.905], [10.095, 8.07, 7.26], [2.203, 3.553, 6.496], [0.196, 9.522, 7.615], [6.27, 3.27, 6.337], [4.989, 9.603, 8.33], [5.95, 1.475, 11.875], [9.394, 0.018, 7.529], [0.642, 0.686, 13.671], [4.969, 3.837, 10.103], [2.123, 1.965, 6.192], [4.05, 5.11, 11.917], [7.118, 0.331, 11.805], [4.686, 4.978, 13.489], [6.756, 10.362, 6.614], [8.835, 9.25, 5.345], [0.66, 6.623, 15.084], [4.619, 0.567, 11.948], [10.26, 2.956, 8.987], [2.582, 0.539, 6.779], [6.294, 7.138, 6.836], [2.98, 9.631, 10.512], [7.734, 7.048, 6.155], [1.51, 2.903, 12.607], [8.498, 4.125, 10.4], [9.396, 8.017, 11.724], [7.256, 5.277, 13.599], [2.846, 6.096, 12.119], [1.193, 0.974, 10.849], [10.331, 5.324, 7.767], [5.935, 2.567, 10.638], [0.556, 5.016, 10.269], [8.774, 2.777, 9.503], [8.726, 1.319, 10.105], [3.7, 4.014, 6.088], [6.035, 8.805, 9.286], [7.391, 4.812, 17.773], [1.993, 7.315, 22.148], [5.491, 0.632, 23.675], [0.243, 0.945, 21.849], [5.49, 3.439, 23.613], [2.439, 4.298, 15.488], [8.994, 2.065, 22.143], [9.178, 3.861, 17.018], [5.685, 9.976, 15.018], [1.991, 0.632, 23.67], [3.757, 8.292, 19.386], [3.659, 2.145, 14.605], [5.494, 8.692, 23.621], [5.494, 7.316, 22.152], [3.042, 7.355, 15.458], [2.204, 4.953, 19.457], [3.744, 9.981, 23.247], [9.534, 2.279, 15.229], [0.245, 9.983, 23.245], [8.088, 7.934, 12.723], [3.742, 0.946, 21.855], [8.993, 5.88, 23.673], [5.488, 5.878, 23.675], [7.247, 8.724, 21.67], [1.716, 6.27, 16.664], [0.243, 6.198, 21.853], [9.286, 0.861, 18.528], [5.552, 7.595, 19.985], [1.991, 5.879, 23.668], [3.742, 6.199, 21.853], [1.989, 3.439, 23.608], [7.242, 6.2, 21.86], [8.996, 4.681, 15.292], [3.736, 3.469, 21.658], [0.24, 4.728, 23.237], [8.985, 9.197, 18.121], [0.242, 8.719, 21.667], [6.461, 7.669, 17.588], [0.592, 3.781, 19.444], [3.739, 4.729, 23.239], [5.492, 2.064, 22.146], [8.778, 1.944, 20.102], [3.804, 6.875, 17.901], [7.244, 9.982, 23.251], [5.478, 2.278, 19.626], [1.992, 2.064, 22.139], [7.272, 8.562, 19.245], [1.996, 8.69, 23.616], [8.991, 3.44, 23.612], [0.238, 3.47, 21.654], [7.402, 3.627, 19.559], [5.676, 5.82, 17.998], [0.144, 8.532, 19.494], [0.319, 10.437, 19.374], [7.241, 3.473, 21.66], [7.243, 0.95, 21.861], [8.994, 8.691, 23.625], [0.368, 4.907, 17.491], [6.991, 10.476, 18.802], [7.241, 4.73, 23.244], [4.36, 3.705, 15.838], [3.71, 3.698, 19.64], [8.912, 7.591, 20.036], [8.998, 0.633, 23.672], [7.346, 9.0, 14.216], [2.129, 2.426, 19.967], [5.617, 4.854, 19.746], [5.59, 5.293, 15.802], [10.365, 10.443, 16.151], [3.751, 8.722, 21.665], [10.439, 2.433, 17.978], [8.994, 7.318, 22.153], [4.124, 9.594, 18.021], [8.586, 8.048, 15.445], [4.659, 8.402, 16.273], [5.421, 1.977, 16.421], [7.772, 2.331, 17.826], [5.245, 1.171, 14.694], [1.941, 7.739, 20.005], [0.708, 7.846, 17.54], [9.296, 6.399, 14.119], [2.097, 3.053, 14.216], [8.551, 0.05, 14.248], [9.874, 8.715, 16.557], [9.188, 4.448, 19.492], [0.146, 7.767, 12.697], [8.457, 3.37, 13.582], [4.204, 4.144, 17.692], [3.656, 8.851, 12.93], [9.695, 4.922, 12.587], [6.081, 1.388, 18.092], [2.152, 7.487, 13.472]]}, "structure_after_r2SCAN": {"cell_angstrom": [10.5, 10.5, 29.0], "elements": "O O O O O Si O Si O O O O Si O Si O Si O Si O O O O Si O Si Si Si O Si O O O Si O Si Si O Si Si O O Si O O Si O Si O O O O O O O Si Si O O O O Si O O O O O O Si O O Si O Hf O O O O Hf Hf O O Hf O O Hf O O Hf O Hf O O O O O Hf O Hf O O O O O O O Hf O O O Hf Hf Hf O O Hf O Hf Hf O O O Hf Hf Hf O O O O O O Hf Hf Hf O O Hf O O O O O O Hf O O Lu O O Ga O O Lu Ga O Ga O O Lu O O O Ga Lu", "tags": "00010111010101100110000000010110111000000010110111001100010111111011110112222121121122112121222212112222122121122112121222111122211211121111121211111111111111111111", "positions_angstrom": [[1.98, 3.914, 8.085], [7.871, 2.614, 8.202], [5.545, 5.747, 6.706], [5.383, 8.646, 10.752], [4.013, 0.08, 6.126], [0.697, 1.597, 12.199], [5.514, 5.244, 10.767], [9.664, 5.206, 10.966], [9.98, 6.447, 5.325], [6.158, 7.399, 14.346], [4.756, 4.007, 8.474], [9.454, 9.489, 11.001], [0.583, 4.335, 8.814], [7.375, 9.697, 9.444], [4.216, 9.509, 11.546], [0.914, 9.46, 9.064], [7.845, 2.907, 6.587], [3.803, 3.679, 11.116], [1.998, 0.009, 9.688], [8.814, 4.104, 6.066], [8.344, 1.584, 5.752], [6.611, 7.559, 8.384], [1.002, 4.284, 5.671], [5.262, 9.753, 6.742], [1.362, 9.98, 6.55], [8.335, 0.04, 6.274], [10.143, 5.045, 6.165], [10.12, 0.739, 14.73], [5.351, 8.254, 6.119], [6.141, 5.799, 14.134], [9.691, 2.097, 12.242], [2.798, 0.661, 8.378], [9.252, 6.746, 10.62], [8.216, 10.425, 10.582], [6.309, 2.135, 13.299], [9.176, 7.733, 5.963], [5.084, 4.227, 6.905], [10.095, 8.07, 7.26], [2.203, 3.553, 6.496], [0.196, 9.522, 7.615], [6.27, 3.27, 6.337], [4.989, 9.603, 8.33], [6.042, 1.448, 11.814], [9.394, 0.018, 7.529], [0.798, 0.604, 13.569], [5.083, 3.799, 10.07], [2.123, 1.965, 6.192], [4.242, 5.116, 11.849], [7.192, 0.263, 11.816], [4.868, 4.976, 13.412], [6.756, 10.362, 6.614], [8.835, 9.25, 5.345], [0.876, 6.605, 14.976], [4.686, 0.579, 11.835], [10.26, 2.956, 8.987], [2.582, 0.539, 6.779], [6.294, 7.138, 6.836], [3.005, 9.574, 10.496], [7.734, 7.048, 6.155], [1.636, 2.88, 12.595], [8.53, 4.126, 10.402], [9.522, 8.003, 11.615], [7.45, 5.237, 13.463], [3.086, 6.167, 11.969], [1.29, 0.984, 10.8], [10.331, 5.324, 7.767], [6.051, 2.516, 10.558], [0.621, 5.013, 10.254], [8.777, 2.776, 9.501], [8.723, 1.322, 10.102], [3.7, 4.014, 6.088], [6.049, 8.806, 9.275], [7.674, 4.65, 17.651], [2.374, 7.066, 21.935], [5.872, 0.383, 23.463], [0.624, 0.696, 21.637], [5.871, 3.19, 23.401], [2.717, 4.262, 15.37], [9.375, 1.816, 21.93], [9.514, 3.763, 16.897], [5.878, 9.903, 14.925], [2.372, 0.383, 23.458], [4.108, 8.12, 19.214], [3.792, 2.014, 14.594], [5.876, 8.443, 23.409], [5.875, 7.067, 21.94], [3.336, 7.192, 15.265], [2.571, 4.724, 19.325], [4.125, 9.732, 23.034], [9.888, 2.299, 15.14], [0.626, 9.734, 23.033], [8.246, 7.931, 12.642], [4.124, 0.698, 21.643], [9.375, 5.631, 23.46], [5.87, 5.63, 23.463], [7.628, 8.475, 21.458], [2.043, 6.138, 16.487], [0.624, 5.95, 21.641], [9.687, 0.681, 18.284], [5.916, 7.329, 19.751], [2.373, 5.63, 23.456], [4.124, 5.95, 21.64], [2.37, 3.19, 23.396], [7.624, 5.951, 21.648], [9.183, 4.672, 15.226], [4.118, 3.22, 21.446], [0.622, 4.479, 23.025], [9.348, 9.006, 17.958], [0.624, 8.47, 21.455], [6.797, 7.511, 17.391], [0.95, 3.565, 19.27], [4.12, 4.48, 23.027], [5.873, 1.816, 21.934], [9.169, 1.729, 19.89], [4.107, 6.729, 17.713], [7.625, 9.733, 23.039], [5.848, 2.047, 19.422], [2.373, 1.815, 21.927], [7.639, 8.376, 19.026], [2.377, 8.441, 23.404], [9.373, 3.192, 23.399], [0.619, 3.221, 21.442], [7.732, 3.415, 19.367], [5.991, 5.682, 17.915], [0.505, 8.349, 19.303], [0.68, 10.255, 19.184], [7.622, 3.224, 21.448], [7.624, 0.701, 21.649], [9.376, 8.442, 23.412], [0.722, 4.784, 17.335], [7.33, 10.276, 18.561], [7.622, 4.481, 23.032], [4.647, 3.639, 15.677], [4.065, 3.455, 19.443], [9.281, 7.376, 19.825], [9.379, 0.384, 23.46], [7.568, 9.027, 14.121], [2.49, 2.184, 19.763], [5.935, 4.618, 19.62], [5.869, 5.239, 15.68], [10.56, 10.41, 16.074], [4.133, 8.474, 21.453], [10.822, 2.277, 17.776], [9.375, 7.069, 21.94], [4.462, 9.443, 17.879], [8.854, 8.083, 15.3], [4.939, 8.236, 16.116], [5.726, 1.915, 16.263], [8.129, 2.154, 17.621], [5.391, 1.076, 14.602], [2.3, 7.528, 19.798], [1.083, 7.767, 17.345], [9.482, 6.376, 14.044], [2.284, 2.956, 14.184], [8.695, 0.141, 14.235], [10.235, 8.602, 16.374], [9.533, 4.227, 19.261], [0.295, 7.74, 12.55], [8.634, 3.356, 13.538], [4.529, 4.026, 17.526], [3.756, 8.926, 12.939], [9.842, 4.902, 12.525], [6.441, 1.199, 17.86], [2.307, 7.466, 13.363]]}, "run_times": ["melt and quench of 2 cells with the learned potential PET-MAD, 64 runs (164 atoms): 2,019 to 6,539 s each on 4 vCPUs (AMD EPYC, Intel Xeon).", "r²SCAN relaxation, 128 runs (164 atoms): 152 to 1,283 s each on 16 vCPUs (AMD EPYC, Intel Xeon).", "HSE06 single point, 3 runs (164 atoms): 629 to 732 s each on 16 vCPUs (AMD EPYC)."]}